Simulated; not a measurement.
{"formula": "Eu2Pd2In", "space_group": "C2/c", "property": "plasma frequency and Fermi velocity", "method": {"name": "r²SCAN", "program": "The DFT code and BoltzTraP2 26.3.1", "known_error": "In our tests on 28 metals, its plasma frequencies missed the measured ones by 13% in the median and were mostly too high, most of all in the magnets Fe and FeSn, at 1.7 and 2.6 times the measured."}, "notes": ["BoltzTraP2 interpolated the bands from 5005 irreducible k-points. The sums over the Fermi surface are at 300 K, without spin–orbit coupling. The plasma frequency is Drude's, unscreened. All electrons are taken to have one mean free path λ, which isn't calculated. Correlations that make electrons heavier are left out.", "These are the figures of the magnetic order that is given, and can change much with that order.", "The remaining notes are on the crystal's structure and ground state.", "r²SCAN puts Eu's filled 4f levels too high, which narrows the gap of a compound of divalent Eu or closes it, and its volume can be 5% too small.", "r²SCAN can choose the wrong magnetic order in a metal."], "caution": "The crystal's structure or ground state is in some doubt; see the notes after the results.", "values": {"plasma_frequency_eV": 2.3, "rms_fermi_velocity_1e5_m_per_s": 2.79, "resistivity_times_mean_free_path_1e-16_ohm_m2": 30.2, "lowest_plasma_frequency_eV": 1.96, "highest_plasma_frequency_eV": 2.78, "resistivity_times_mean_free_path_along_best_axis_1e-16_ohm_m2": 22.4, "resistivity_times_mean_free_path_along_worst_axis_1e-16_ohm_m2": 37.8, "spin_polarisation_of_current_percent": 1}, "structure": {"cell": {"a": 10.294, "b": 5.865, "c": 8.267, "beta": 104.8}, "sites": [["Eu", "8f", 0.1475, 0.1462, 0.1475], ["Pd", "8f", 0.1352, 0.363, 0.5024], ["In", "4e", 0, 0.65, 0.25]], "relaxed_in": "r²SCAN", "starting_structure": "a calculated one from the Materials Project"}, "ground_state": {"method": "r²SCAN", "program": "dft", "energy_above_hull_meV_per_atom": 0, "magnetic_order": "ferromagnetic"}, "notes_on_the_results": {"notes": ["The plasma frequency is 2.78 eV at 12° from c, 2.08 at 12° from the normal to the bc plane and 1.96 along b, with a root mean square of 2.30.", "The resistivity times λ is 22.4 × 10⁻¹⁶ Ω m² at 7° from c, 35.5 at 7° from the normal to the bc plane and 37.8 along b, with a harmonic mean of 30.2.", "The mean plasma frequency is 1.63 eV for the majority spin and 1.62 eV for the minority spin, which add in squares. In these sums the two spins have 0.48 and 0.15 states per eV and atom, with root-mean-square velocities of 2.27 and 4.01 × 10⁵ m/s. With one relaxation time, the current's spin polarisation is 1%, in favour of the majority spin.", "The remaining notes are on the crystal's structure and ground state.", "Learned potentials relaxed some other structures of this formula and put them higher, and DFT didn't calculate them, so one may still be lower."]}, "run_times": {"this_property": ["r²SCAN single point with band energies, 27 runs (10 atoms, 400 k-points, spin-polarised): from 35 s (bands at 88 k-points) to 1.9 min (bands at 357 k-points) on 16 vCPUs, summing to 28 min.", "BoltzTraP2, band interpolation and Boltzmann transport, 4 runs (10 atoms): from 11 s (36 bands, 88 irreducible k-points) to 28 s (37 bands, 1,784 irreducible k-points) on 4 vCPUs (AMD EPYC), summing to 65 s.", "BoltzTraP2, band interpolation and Boltzmann transport (10 atoms, 37 bands, 5,005 irreducible k-points): 88 s on 32 vCPUs (AMD EPYC).", "Together these used 8.3 vCPU-hours."]}}